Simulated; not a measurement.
{"title": "On fluorinated α-Al₂O₃(0001), with 15.3 F per nm², one Al atom takes 3 C₂H₅ in exchange for the surface's halide", "sort": "ligand exchange", "process": "A model of a step in thermal atomic layer etching. Materials and reagents are varied systematically, so this pair needn't be a known or workable etch.", "surface": "fluorinated α-Al₂O₃(0001), with 15.3 F per nm². The reacting atom is one of the top Al atoms, chosen for its bonds to F. It starts with 3 O and 3 F as neighbours, of which no F is terminal.", "notation": "Each energy is that of its equation's right side less the left, so it's negative where energy is released. What isn't in square brackets is a gas.", "series": [{"series": "On fluorides and fluorinated surfaces, a metal atom takes 3 C₂H₅ in exchange for the surface's halide", "what_changes": "the surface", "here": "fluorinated α-Al₂O₃(0001), with 15.3 F per nm²"}, {"series": "On surfaces of Al₂O₃ that end in a halide, a metal atom takes 3 C₂H₅ in exchange for the surface's halide", "what_changes": "the face or the site", "here": "fluorinated α-Al₂O₃(0001), with 15.3 F per nm²"}, {"series": "On fluorinated α-Al₂O₃(0001), with 15.3 F per nm², one Al atom takes 3 of an anionic ligand in exchange for the surface's halide", "what_changes": "the ligand", "here": "C₂H₅"}, {"series": "On fluorinated α-Al₂O₃(0001), with 15.3 F per nm², one Al atom takes one C₂H₅ after another", "what_changes": "their number", "here": 3}, {"series": "On fluorides and fluorinated surfaces, a metal atom takes as many C₂H₅ as its valence", "what_changes": "the surface", "here": "fluorinated α-Al₂O₃(0001), with 15.3 F per nm²"}], "method": {"slab": "The slab was cut from the bulk crystal, with 4 Al–O₃–Al layers, of which the lowest is held. Each outer Al and its three O were replaced by three F. Its back has the same ending, which is held too. For this record DFT relaxed all but the 28 held atoms of the slab's 126 (Al₄₂O₄₂F₄₂), in a periodic cell of 12.58 by 12.58 Å at 120° (1.37 nm²) that is 25 Å high.", "dft": "Plane-wave PAW DFT in our DFT code, with a cutoff of 570 eV (around which the plane waves fade out), the Γ point alone, Gaussian smearing of 0.02 eV and a dipole correction. Each gas is one molecule in a box, at the same cutoff. Structures were converged on r²SCAN+rVV10's own forces, to 0.03 eV/Å unless a doubt says otherwise, by our optimiser, in which a learned potential only chooses the next point. Each energy is then a single point with a search for lower electronic states, magnetic ones included. The values in HSE06-D3(BJ), rev-vdW-DF2, RPBE and ωB97M-V are such single points on r²SCAN+rVV10's structures, and not those methods' own minima or saddles. RPBE has no dispersion term, so can put a state that dispersion binds, as it does a large adsorbed molecule, far too high.", "search": "Each changed surface was searched with the potential PET-MAD-S 1.6, learned from r²SCAN without spin, with D3(BJ) added, in 480 relaxations from random starts, short hot dynamics, ligands placed anew and hops of anions. Only forms in which every ligand is whole and bonded to the reacting atom, and no other metal atom has moved by over 1.6 Å, were counted. Those counts include a deeper search, from new starts and with more moves of anions, for the surface with 2 C₂H₅ on its Al atom and 2 F fewer, the surface with 3 C₂H₅ on its Al atom and 3 F fewer and the surface without its Al atom and 3 F. The vacancy was also searched without the limit on moves, which gained 0.1 eV at most. Molecules' shapes and spins were searched with the learned potential OrbMol-v2. DFT relaxed the lowest one or few of each, and its own lowest is given. A lower form may exist."}, "known_errors": ["This sort missed our check against the temperatures at which chlorosilanes and TiCl₄ begin to etch fluoride powders, which tests only an order. Over 17 cases, the energy of an atom's whole removal from one flat face in r²SCAN+rVV10 put 28 of 38 like pairs (74%) in the measured order, where the mark was 75% and chance gives 50%. Those cases rest on seven slabs, and no other ligand or sort of surface was tested.", "A search with twice the effort and another seed led DFT to a form of one of the changed surfaces over 0.1 eV lower in 11 of 46 repeated cases (by up to 1.33 eV). Those repeats were made without any deeper search. On halides, slabs with 1.5 to 2.1 times the atoms changed 12 cases' energies by 0.076 eV on average (2.1% of their mean size), and by at most 0.22. VASP, on the same structures and where it found the same total moments, changed 26 cases' energies by 0.035 eV on average (1.3% of their mean size), and by at most 0.18. A finer k-mesh changed 24 cases' energies by 0.007 eV on average (0.2% of their mean size), and by at most 0.08.", "With two or more ligands on the atom, one search alone can miss a far lower form. ", "Molecules and crystals passed our check of the changes between like cases, against measured or tabulated enthalpies, which include the vibrations that these energies lack. r²SCAN+rVV10's mean errors, with their shares of the enthalpies' mean size, were 0.17 eV (5%) for 19 sublimations of halides, 0.10 eV (9%) for 13 gaseous dimers and adducts, 0.31 eV (33%) for 9 gas reactions that each exchange two to four F for Cl (half of it from InF₃ alone) and 0.33 eV (35%) for 4 reactions that form gaseous acetylacetonates. In the first two groups its values mostly lie above the enthalpies. On r²SCAN+rVV10's structures the four shares were 4, 8, 50 and 52% in HSE06-D3(BJ); 11, 10, 39 and 46% in rev-vdW-DF2; 43, 42, 41 and 53% in RPBE; 4, 5, 35 and 24% in ωB97M-V.", "Energies are electronic ones, extrapolated to no smearing, with no zero-point, thermal or entropy terms and no spin–orbit coupling. They hold for this slab and coverage, and the slab's size wasn't varied for this case.", "These are differences between minima. No barrier was calculated, nor any decomposition of the ligands, and each gas is the one written molecule, though some would condense or form larger ones."], "doubts": ["Its metal atoms are sixfold, under a closed layer of bridging F, so it's probably far less reactive than a rough fluorinated surface."], "values": [{"quantity": "energy to take up the last ligand from its acid", "definition": "[the surface with 2 C₂H₅ on its Al atom and 2 F fewer] + C₂H₆ → [the surface with 3 C₂H₅ on its Al atom and 3 F fewer] + HF", "eV": {"r²SCAN+rVV10": 3.32, "HSE06-D3(BJ)": 3.11, "rev-vdW-DF2": 2.75, "RPBE": 1.83, "ωB97M-V": 3.14}, "agreement": "The 4 methods with dispersion agree on the sign, and span 0.57 eV, or 17% of r²SCAN+rVV10's value. RPBE, without dispersion, has the same sign as r²SCAN+rVV10."}, {"quantity": "energy for the atom to leave with its ligands", "definition": "[the surface with 3 C₂H₅ on its Al atom and 3 F fewer] → [the surface without its Al atom and 3 F] + Al(C₂H₅)₃", "eV": {"r²SCAN+rVV10": 0.96, "HSE06-D3(BJ)": 0.99, "rev-vdW-DF2": 0.71, "RPBE": -0.76, "ωB97M-V": 1.02}, "agreement": "The 4 methods with dispersion agree on the sign, and span 0.31 eV, or 32% of r²SCAN+rVV10's value. RPBE, without dispersion, has the opposite sign to r²SCAN+rVV10."}, {"quantity": "energy for the atom to leave as its plain halide", "definition": "[the starting surface] → [the surface without its Al atom and 3 F] + AlF₃", "eV": {"r²SCAN+rVV10": 4.86, "HSE06-D3(BJ)": 4.6, "rev-vdW-DF2": 4.01, "RPBE": 2.45, "ωB97M-V": 4.67}, "agreement": "The 4 methods with dispersion agree on the sign, and span 0.85 eV, or 17% of r²SCAN+rVV10's value. RPBE, without dispersion, has the same sign as r²SCAN+rVV10."}, {"quantity": "energy of the whole removal from this site", "definition": "[the starting surface] + 3 C₂H₆ → [the surface without its Al atom and 3 F] + Al(C₂H₅)₃ + 3 HF", "eV": {"r²SCAN+rVV10": 11.12, "HSE06-D3(BJ)": 10.47, "rev-vdW-DF2": 10.0, "RPBE": 8.44, "ωB97M-V": 10.75}, "agreement": "The 4 methods with dispersion agree on the sign, and span 1.12 eV, or 10% of r²SCAN+rVV10's value. RPBE, without dispersion, has the same sign as r²SCAN+rVV10."}, {"quantity": "dimerisation energy of the product", "definition": "2 Al(C₂H₅)₃ → (Al(C₂H₅)₃)₂", "eV": {"r²SCAN+rVV10": -1.1, "HSE06-D3(BJ)": -1.04, "rev-vdW-DF2": -0.87, "RPBE": -0.08, "ωB97M-V": -1.0}, "agreement": "The 4 methods with dispersion agree on the sign, and span 0.23 eV, or 21% of r²SCAN+rVV10's value. RPBE, without dispersion, has the same sign as r²SCAN+rVV10."}, {"quantity": "energy to take up the last ligand from another reagent", "definition": "[the surface with 2 C₂H₅ on its Al atom and 2 F fewer] + Zn(C₂H₅)₂ → [the surface with 3 C₂H₅ on its Al atom and 3 F fewer] + ZnF(C₂H₅)", "eV": {"r²SCAN+rVV10": 2.0, "HSE06-D3(BJ)": 1.89, "rev-vdW-DF2": 1.48, "RPBE": 0.55, "ωB97M-V": 1.88}, "agreement": "The 4 methods with dispersion agree on the sign, and span 0.52 eV, or 26% of r²SCAN+rVV10's value. RPBE, without dispersion, has the same sign as r²SCAN+rVV10."}, {"quantity": "energy of the whole removal from this site by that reagent", "definition": "[the starting surface] + 3 Zn(C₂H₅)₂ → [the surface without its Al atom and 3 F] + Al(C₂H₅)₃ + 3 ZnF(C₂H₅)", "eV": {"r²SCAN+rVV10": 7.17, "HSE06-D3(BJ)": 6.82, "rev-vdW-DF2": 6.2, "RPBE": 4.59, "ωB97M-V": 6.96}, "agreement": "The 4 methods with dispersion agree on the sign, and span 0.97 eV, or 14% of r²SCAN+rVV10's value. RPBE, without dispersion, has the same sign as r²SCAN+rVV10."}], "notes": ["With 3 C₂H₅, the Al atom has moved 3.6 Å from its site, and is already partly removed."], "states": {"about": "All of these are r²SCAN+rVV10's, unless a key names another method. An atom's number is its place in the cell, and a bonded neighbour is any atom within about 1.3 times the sum of the covalent radii. A slab's gap and edges are those of the whole thin slab at its k-points, surface states and underside included, so they aren't the material's own. Where a molecule has no bound empty level, its LUMO is a state of its box. The dipole is the whole cell's, and is positive where its positive end is on top. Numbers differ from state to state. Positions are those of the reacting atom, its ligands and their bonded neighbours, or of the atoms around a vacancy, with the vacuum along +z.", "each": [{"state": "the starting surface", "formula": "Al₄₂O₄₂F₄₂", "bonded_neighbours_Å": {"Al104": "F113 1.76, F116 1.76, F120 1.76, O79 1.92, O74 1.92, O73 1.92"}, "bonds_that_tie_it_to_the_surface_Å": {"Al104": [1.76, 1.76, 1.76, 1.92, 1.92, 1.92]}, "bader_charges_e": {"Al104": 2.62}, "gap_eV": {"r²SCAN+rVV10": 7.71, "HSE06-D3(BJ)": 8.7}, "band_edges_from_the_vacuum_eV": {"r²SCAN+rVV10": {"highest_filled": -9.32, "lowest_empty": -1.61}, "HSE06-D3(BJ)": {"highest_filled": -10.19, "lowest_empty": -1.5}}, "dipole_e_Å": -0.04, "positions_Å": "O73 1.11 0.96 10.24; O74 0.28 -1.44 10.24; O79 -1.39 0.48 10.24; Al104 0.00 0.00 11.48; F113 1.52 -0.31 12.31; F116 -1.03 -1.15 12.31; F120 -0.49 1.47 12.31"}, {"state": "the surface with 2 C₂H₅ on its Al atom and 2 F fewer", "formula": "Al₄₂C₄H₁₀O₄₂F₄₀", "other_starts_relaxed_by_dft_lie_higher_by_eV": [0.17, 0.24, 0.41], "bonded_neighbours_Å": {"Al104": "F113 1.82, O79 1.94, O74 1.99, O73 2.02, H134 1.98, C125 2.03, C132 2.13"}, "bonds_that_tie_it_to_the_surface_Å": {"Al104": [1.82, 1.94, 1.99, 2.02]}, "ligands'_bonds_to_metal_atoms_Å": ["C₂H₅: C125–Al96 2.29, C125–Al104 2.03", "C₂H₅: C132–Al92 2.18, C132–Al104 2.13"], "rise_from_its_starting_place_Å": 0.14, "bader_charges_e": {"Al104": 2.55, "C125": -0.87, "C132": -0.84, "sum over the ligands": -1.52}, "gap_eV": {"r²SCAN+rVV10": 6.15, "HSE06-D3(BJ)": 6.91}, "dipole_e_Å": 0.3}, {"state": "the surface with 3 C₂H₅ on its Al atom and 3 F fewer", "formula": "Al₄₂C₆H₁₅O₄₂F₃₉", "other_starts_relaxed_by_dft_lie_higher_by_eV": [0.15, 0.21, 0.22], "bonded_neighbours_Å": {"Al104": "C131 1.96, C124 1.97, C138 2.01, F113 2.14"}, "bonds_that_tie_it_to_the_surface_Å": {"Al104": [2.14]}, "ligands'_bonds_to_metal_atoms_Å": ["C₂H₅: C124–Al104 1.97", "C₂H₅: C131–Al104 1.96", "C₂H₅: C138–Al104 2.01"], "rise_from_its_starting_place_Å": 2.76, "bader_charges_e": {"Al104": 2.37, "C124": -0.67, "C131": -0.68, "C138": -0.61, "sum over the ligands": -2.29}, "gap_eV": {"r²SCAN+rVV10": 4.3, "HSE06-D3(BJ)": 5.09}, "band_edges_from_the_vacuum_eV": {"r²SCAN+rVV10": {"highest_filled": -5.97, "lowest_empty": -1.67}, "HSE06-D3(BJ)": {"highest_filled": -6.57, "lowest_empty": -1.49}}, "dipole_e_Å": 0.22, "positions_Å": "Al104 -2.27 0.50 14.24; F113 -2.95 1.23 12.35; C124 -1.50 2.12 15.05; C125 -2.53 3.21 15.37; H126 -1.03 1.79 15.99; H127 -0.67 2.54 14.47; H128 -3.34 2.83 16.00; H129 -2.09 4.07 15.89; H130 -3.00 3.60 14.46; C131 -3.91 -0.15 15.09; C132 -3.67 -0.32 16.60; H133 -4.28 -1.09 14.67; H134 -4.72 0.57 14.94; H135 -2.91 -1.08 16.81; H136 -4.58 -0.64 17.13; H137 -3.34 0.61 17.07; C138 -0.95 -0.70 13.32; C139 0.44 -0.08 13.23; H140 -1.38 -0.83 12.31; H141 -0.91 -1.68 13.81; H142 0.42 0.91 12.77; H143 1.16 -0.71 12.67; H144 0.87 0.06 14.22"}, {"state": "C₂H₆", "formula": "C₂H₆", "bonded_neighbours_Å": {"H1": "C2 1.09"}, "bader_charges_e": {"H1": -0.02, "C2": 0.06}}, {"state": "HF", "formula": "HF", "bonded_neighbours_Å": {"H1": "F2 0.92"}, "bader_charges_e": {"H1": 0.72, "F2": -0.72}}, {"state": "the surface without its Al atom and 3 F", "formula": "Al₄₁O₄₂F₃₉", "bonded_neighbours_Å": {"O74": "Al96 1.75, Al70 1.79, Al62 1.88", "O79": "Al92 1.75, Al69 1.79, Al62 1.88", "O73": "Al95 1.75, Al67 1.79, Al62 1.88", "Al96": "O74 1.75, O78 1.82, O83 1.86, F112 1.85, F118 1.86", "Al92": "O79 1.75, O76 1.82, O82 1.86, F106 1.85, F116 1.86", "Al95": "O73 1.75, O81 1.82, O88 1.86, F115 1.85, F111 1.86", "F116": "Al103 1.78, Al92 1.86", "F111": "Al99 1.78, Al95 1.86"}, "gap_eV": {"r²SCAN+rVV10": 6.72, "HSE06-D3(BJ)": 7.78}, "dipole_e_Å": 0.28, "positions_Å": "O73 7.45 11.89 10.23; O74 6.58 9.39 10.23; O79 4.84 11.39 10.23; Al92 4.46 12.93 10.98; Al95 8.96 11.46 10.98; Al96 5.44 8.29 10.98; F111 8.82 12.80 12.26; F116 3.37 12.13 12.26"}, {"state": "Al(C₂H₅)₃", "formula": "AlC₆H₁₅", "bonded_neighbours_Å": {"Al1": "C9 1.96, C2 1.96, C16 1.96"}, "bader_charges_e": {"Al1": 2.32, "C2": -0.7, "C9": -0.7, "C16": -0.7}, "homo_lumo_gap_eV": {"r²SCAN+rVV10": 5.06, "HSE06-D3(BJ)": 5.73}, "positions_Å": "Al1 8.29 8.97 9.26; C2 8.39 8.06 7.52; C3 7.40 6.91 7.30; H4 9.42 7.70 7.38; H5 8.27 8.81 6.73; H6 6.36 7.25 7.37; H7 7.52 6.13 8.06; H8 7.52 6.43 6.33; C9 7.08 8.30 10.65; C10 7.03 9.12 11.95; H11 7.35 7.26 10.87; H12 6.07 8.22 10.22; H13 6.70 10.14 11.77; H14 8.01 9.19 12.41; H15 6.35 8.68 12.69; C16 9.44 10.52 9.62; C17 10.29 11.02 8.45; H18 10.08 10.27 10.47; H19 8.81 11.34 10.00; H20 10.95 10.24 8.07; H21 10.92 11.87 8.72; H22 9.67 11.34 7.61"}, {"state": "AlF₃", "formula": "AlF₃", "bonded_neighbours_Å": {"Al1": "F4 1.63, F3 1.63, F2 1.63"}, "bader_charges_e": {"Al1": 2.6, "F4": -0.87}}, {"state": "(Al(C₂H₅)₃)₂", "formula": "Al₂C₁₂H₃₀", "other_starts_relaxed_by_dft_lie_higher_by_eV": [0.01], "bonded_neighbours_Å": {"Al1": "C9 1.97, C16 1.97, C2 2.12, C38 2.18", "Al23": "C31 1.97, C24 1.97, C38 2.12, C2 2.18"}, "bader_charges_e": {"Al1": 2.37, "Al23": 2.37, "C38": -0.84}}, {"state": "Zn(C₂H₅)₂", "formula": "ZnC₄H₁₀", "bonded_neighbours_Å": {"Zn1": "C2 1.93, C9 1.93"}, "bader_charges_e": {"Zn1": 0.78, "C9": -0.31}}, {"state": "ZnF(C₂H₅)", "formula": "ZnC₂H₅F", "bonded_neighbours_Å": {"Zn1": "F2 1.74, C3 1.90"}, "bader_charges_e": {"Zn1": 0.99, "F2": -0.72, "C3": -0.27}}]}, "run_times": ["r²SCAN+rVV10 relaxation in our DFT code, with the learned potential PET-MAD choosing the steps, 11 runs (122 to 144 atoms): 31 to 162 s each on 16 vCPUs (AMD EPYC, Intel Xeon).", "r²SCAN+rVV10 single point in our DFT code, with a search for lower electronic states, 11 runs (122 to 144 atoms): 44 to 168 s each on 16 vCPUs (AMD EPYC, Intel Xeon).", "search for low forms with the learned potential PET-MAD and D3(BJ), 9 runs (122 to 144 atoms): 1,740 to 4,270 s each on 16 vCPUs (AMD EPYC, Intel Xeon).", "search for low forms with the learned potential PET-MAD and D3(BJ) (126 atoms): 1,660 s on 32 vCPUs (Intel Xeon).", "rev-vdW-DF2 single point in our DFT code, with a search for lower electronic states, 5 runs (122 to 144 atoms): 33 to 125 s each on 16 vCPUs (AMD EPYC, Intel Xeon).", "RPBE single point in our DFT code, with a search for lower electronic states, 5 runs (122 to 144 atoms): 27 to 37 s each on 16 vCPUs (AMD EPYC).", "HSE06-D3(BJ) single point in our DFT code, with a search for lower electronic states, 3 runs (122 to 126 atoms): 11 to 13 s each on one H200.", "ωB97M-V single point in our DFT code, with a search for lower electronic states, 3 runs (122 to 126 atoms): 25 to 26 s each on one H200.", "HSE06-D3(BJ) single point in our DFT code, with a search for lower electronic states (138 atoms): 1,022 s on 16 vCPUs (Intel Xeon).", "ωB97M-V single point in our DFT code, with a search for lower electronic states (138 atoms): 1,820 s on 16 vCPUs (Intel Xeon).", "HSE06-D3(BJ) single point in our DFT code, with a search for lower electronic states (144 atoms): 15 s on one H100.", "ωB97M-V single point in our DFT code, with a search for lower electronic states (144 atoms): 41 s on one H100.", "search for a molecule's low forms with the learned potential OrbMol-v2, 7 runs (2 to 43 atoms): 11 to 380 s each on 8 vCPUs (AMD EPYC, Intel Xeon).", "r²SCAN+rVV10 relaxation of a molecule in our DFT code, with the learned potential OrbMol-v2 choosing the steps, 8 runs (2 to 44 atoms): 12 to 181 s each on 16 vCPUs (AMD EPYC, Intel Xeon).", "r²SCAN+rVV10 single point of a molecule in our DFT code, with a search for lower electronic states, 6 runs (2 to 22 atoms): 29 to 109 s each on 8 vCPUs (AMD EPYC).", "rev-vdW-DF2 single point of a molecule in our DFT code, with a search for lower electronic states, 6 runs (2 to 22 atoms): 18 to 58 s each on 8 vCPUs (AMD EPYC).", "RPBE single point of a molecule in our DFT code, with a search for lower electronic states, 6 runs (2 to 22 atoms): 9 to 29 s each on 8 vCPUs (AMD EPYC).", "HSE06-D3(BJ) single point of a molecule in our DFT code, with a search for lower electronic states, 3 runs (2 to 8 atoms): 19 to 24 s each on 8 vCPUs (AMD EPYC).", "ωB97M-V single point of a molecule in our DFT code, with a search for lower electronic states, 3 runs (2 to 8 atoms): 63 to 66 s each on 8 vCPUs (AMD EPYC).", "HSE06-D3(BJ) single point of a molecule in our DFT code, with a search for lower electronic states, 3 runs (9 to 22 atoms): 10 to 13 s each on one H200.", "ωB97M-V single point of a molecule in our DFT code, with a search for lower electronic states, 3 runs (9 to 22 atoms): 15 to 29 s each on one H200.", "r²SCAN+rVV10 single point of a molecule in our DFT code, with a search for lower electronic states, 2 runs (44 atoms): 118 to 167 s each on 16 vCPUs (AMD EPYC 9755, Intel Xeon).", "rev-vdW-DF2 single point of a molecule in our DFT code, with a search for lower electronic states (44 atoms): 42 s on 16 vCPUs (AMD EPYC).", "RPBE single point of a molecule in our DFT code, with a search for lower electronic states (44 atoms): 27 s on 16 vCPUs (Intel Xeon).", "HSE06-D3(BJ) single point of a molecule in our DFT code, with a search for lower electronic states (44 atoms): 202 s on 16 vCPUs (AMD EPYC 9755).", "ωB97M-V single point of a molecule in our DFT code, with a search for lower electronic states (44 atoms): 471 s on 16 vCPUs (AMD EPYC 9755)."]}